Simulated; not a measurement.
{"formula": "MgIrPd2B", "space_group": "P4/mmm", "property": "relaxed structure and formation energy", "method": {"name": "r²SCAN", "program": "our DFT code", "known_error": "On alloys and other crystals with few anions or none in our tests, it missed measured formation enthalpies by 0.05 eV per atom and volumes by 1.5% on average. Its competing phases and elements may have used any of our builds. Put on one zero, their energies agreed within 0.13 meV per atom in nine of ten, but about one magnetic run in fifty ended in another state."}, "notes": ["A learned potential took the relaxation's first steps, and DFT finished it. No distortion of lower symmetry was looked for, except any that an order of spins or orbitals brings, so the crystal may be unstable against one.", "The values with spin–orbit coupling rest on a further run, with no atom moved. All the others leave it out. In our tests on six compounds, our DFT code and VASP differed by 0.01 eV per atom on average in the coupling's effect on the formation energy.", "The hull is built from a list of measured and predicted phases of these elements, in the same method. Most of those were relaxed by a learned potential and then loosely by DFT, which in a few left the potential's cell as it was.", "In our tests the cohesive energies of 22 transition metals missed by 0.4 eV per atom on average, and a compound carries its elements' errors in proportion.", "The states at the Fermi level are averaged over about 0.1 eV.", "Our list of phases has no other structure of this formula, so none was compared."], "values": {"formation_energy_eV_per_atom": -0.435, "energy_above_hull_meV_per_atom": 97, "cohesive_energy_eV_per_atom": 5.08, "band_gap_eV": 0.0, "states_at_fermi_level_per_eV_per_atom": 0.1, "unenhanced_sommerfeld_coefficient_mJ_per_K2_per_mol_of_atoms": 0.22, "density_g_per_cm3": 10.39, "volume_Å3_per_atom": 14.08, "magnetic_order": "none", "formation_energy_with_spin_orbit_eV_per_atom": -0.425, "band_gap_with_spin_orbit_eV": 0.0, "states_at_fermi_level_with_spin_orbit_per_eV_per_atom": 0.1, "dimensions_of_bonding": 3, "is_polar": false, "nearest_neighbours_Å": {"Ir–B": 2.03, "Pd–B": 2.08, "Mg–Pd": 2.91}, "neighbours": {"Mg": "8 Pd at 2.91 Å and 4 Ir at 2.94 Å [cuboctahedron]", "Ir": "2 B at 2.03 Å (180° apart), 8 Pd at 2.91 Å and 4 Mg at 2.94 Å", "Pd": "2 B at 2.08 Å (180° apart), 4 Mg at 2.91 Å, 4 Ir at 2.91 Å and 4 Pd at 2.94 Å", "B": "2 Ir at 2.03 Å and 4 Pd at 2.08 Å [BIr₂Pd₄ octahedron]"}, "lowest_mixture_of_other_formulas": [{"formula": "Mg2Pd6B", "space_group": "Fm-3m", "share_of_atoms": 0.6, "formation_energy_eV_per_atom": -0.598, "structure_is_from": "Alexandria"}, {"formula": "Mg6Ir11B6", "space_group": "Pmmm", "share_of_atoms": 0.198, "formation_energy_eV_per_atom": -0.522, "structure_is_by_analogy": true}, {"formula": "Ir4B3", "space_group": "Fmm2", "share_of_atoms": 0.134, "formation_energy_eV_per_atom": -0.26, "structure_is_from": "our own calculations"}, {"formula": "Mg10Ir19B16", "space_group": "I-43m", "share_of_atoms": 0.068, "formation_energy_eV_per_atom": -0.521, "structure_is_from": "the Materials Project"}], "energy_above_that_mixture_meV_per_atom": 97}, "structure": {"cell": {"a": 4.161, "c": 4.065}, "sites": [["Mg", "1a", 0, 0, 0], ["Ir", "1c", 0.5, 0.5, 0], ["Pd", "2e", 0, 0.5, 0.5], ["B", "1d", 0.5, 0.5, 0.5]], "relaxed_in": "r²SCAN", "before_relaxation": {"source": "a calculated one from the Alexandria database", "space_group": "P4/mmm", "cell": {"a": 4.196, "c": 4.103}, "sites": [["Mg", "1a", 0, 0, 0], ["Ir", "1c", 0.5, 0.5, 0], ["Pd", "2e", 0, 0.5, 0.5], ["B", "1d", 0.5, 0.5, 0.5]]}}, "notes_on_the_results": {"notes": ["The formation energy is relative to hcp Mg, fcc Ir, fcc Pd (ferromagnetic in r²SCAN, unlike the real metal; the moments lower that metal by about 10 meV per Pd atom) and α-rhombohedral B.", "No lower state came from starting with parallel spins.", "It has no gap, as the valence and conduction bands overlap, by at least 0.38 eV.", "With spin–orbit coupling it has no gap, as the valence and conduction bands overlap by at least 0.22 eV. Without it there is none, as they overlap by at least 0.38 eV. The two overlaps come from different k-points, so a change in them needn't all be the coupling's."]}, "run_times": {"relaxation_and_ground_state": ["The learned potential PET-MAD, first guess at the structure, which DFT may not use (5 atoms): 10 s on 4 vCPUs (Intel Xeon).", "Our DFT code, r²SCAN single point, 5 runs (5 atoms): from 5 s (1,152 k-points) to 8 s (432 k-points, light settings) on 4 vCPUs, summing to 32 s.", "Our DFT code, r²SCAN relaxation (5 atoms, 588 k-points, 6 steps): 7 s on 4 vCPUs (AMD EPYC).", "Our DFT code, r²SCAN single point with band energies, 3 runs (5 atoms, 600 k-points): from 5 s (bands at 283 k-points) to 12 s (bands at 6 k-points) on 4 vCPUs, summing to 22 s.", "Our DFT code, r²SCAN single point with band energies (5 atoms, 600 k-points, bands at 874 k-points): 11 s on 16 vCPUs (Intel Xeon).", "Our DFT code, r²SCAN single point with density of states (5 atoms, 250 k-points, 2,000-point k-mesh for the density of states): 7 s on 4 vCPUs (AMD EPYC).", "Our DFT code, r²SCAN+SOC single point with density of states (5 atoms, 250 k-points, 2,000-point k-mesh for the density of states): 15 s on 16 vCPUs (AMD EPYC).", "Our DFT code, r²SCAN+SOC single point with band energies (5 atoms, 250 k-points, bands at 11 k-points): 12 s on 4 vCPUs (Intel Xeon).", "Together these used 13 vCPU-minutes."]}}